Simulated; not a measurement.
{"material": "amorphous Co₇₄B₁₉C₇", "nominal_atomic_percent": {"B": 19.0, "C": 7.0, "Co": 74.0}, "how_its_cells_were_made": "The learned potential PET-OMat-S 1.0 cooled 4 melts of about 100 atoms (starting temperature 2400 to 2500 K) at 67 to 69 K/ps, with its pressure corrected to DFT's, to 45% of their starting temperature, and then to 300 K in a few ps. VASP, in r²SCAN at one k-point, with collinear spin from a ferromagnetic start, then relaxed each glass's atoms and volume at 0 K. So fast a quench leaves more disorder than a real glass has, and the composition may really crystallise or unmix.", "cell": "Number 1 of 4. One cell's values scatter about the glass's.", "atoms_in_the_cell": {"B": 19, "C": 7, "Co": 73}, "structure": {"method": "A learned potential's quench, relaxed in r²SCAN by VASP.", "cubic_cell_side_angstrom": 9.772, "positions_angstrom": {"B": [[7.42, 6.53, 8.02], [2.26, 6.77, 0.43], [8.32, 9.5, 7.58], [3.74, 1.85, 5.03], [4.43, 9.6, 2.01], [8.58, 3.73, 6.61], [7.08, 9.56, 0.77], [0.37, 6.8, 6.67], [1.66, 1.93, 9.26], [3.99, 4.04, 1.99], [0.54, 7.26, 0.14], [2.74, 4.74, 7.79], [4.14, 6.8, 0.8], [1.71, 9.26, 5.2], [8.17, 7.0, 4.29], [4.72, 9.2, 3.84], [2.11, 5.92, 4.45], [5.17, 5.65, 5.75], [1.61, 3.52, 4.79]], "C": [[7.03, 4.81, 2.51], [1.7, 9.08, 2.5], [9.23, 4.67, 9.51], [3.88, 7.9, 6.66], [7.0, 2.77, 9.35], [6.43, 1.67, 6.14], [6.89, 1.83, 3.24]], "Co": [[9.74, 9.51, 6.12], [1.22, 3.91, 8.82], [0.19, 0.71, 8.54], [4.89, 7.53, 2.63], [1.52, 6.25, 8.35], [8.11, 7.46, 6.28], [0.81, 4.74, 3.39], [2.95, 8.41, 1.4], [6.49, 5.86, 4.06], [6.52, 9.6, 6.61], [7.81, 0.99, 9.17], [9.49, 7.96, 8.14], [3.64, 9.53, 5.55], [9.03, 8.84, 0.58], [2.76, 5.92, 2.31], [6.97, 7.5, 1.52], [6.68, 8.45, 4.55], [4.34, 9.29, 7.96], [5.47, 1.21, 9.12], [0.42, 7.22, 4.73], [9.73, 2.81, 0.89], [4.11, 5.33, 4.01], [1.97, 8.14, 6.78], [8.58, 5.9, 2.61], [8.66, 0.95, 2.06], [6.3, 9.77, 2.55], [8.29, 1.59, 6.73], [5.39, 5.42, 1.74], [3.31, 5.0, 0.06], [0.92, 2.3, 3.0], [2.99, 0.56, 3.17], [5.63, 7.17, 7.13], [7.21, 3.06, 5.06], [8.69, 5.18, 5.03], [7.56, 4.34, 0.73], [6.76, 2.04, 1.31], [1.81, 1.49, 5.14], [5.54, 1.23, 4.53], [5.76, 3.48, 3.1], [2.58, 7.9, 3.85], [5.04, 3.64, 5.45], [8.3, 3.35, 2.91], [0.75, 2.52, 7.05], [8.49, 8.47, 3.0], [4.67, 7.46, 4.97], [3.19, 6.06, 6.26], [6.91, 5.14, 6.56], [7.07, 8.39, 8.72], [1.75, 8.76, 9.11], [5.85, 6.22, 9.36], [2.94, 3.4, 6.28], [3.71, 7.14, 8.6], [6.43, 3.01, 7.54], [1.06, 4.97, 6.04], [9.53, 2.87, 4.96], [4.77, 4.79, 7.71], [5.27, 3.6, 0.12], [0.77, 5.33, 0.93], [3.14, 3.13, 3.61], [8.62, 3.2, 8.54], [4.61, 1.57, 6.86], [0.75, 7.48, 2.12], [9.04, 5.41, 7.69], [2.36, 3.01, 1.16], [4.46, 1.91, 1.78], [0.51, 9.77, 3.69], [2.34, 0.82, 7.44], [5.18, 8.68, 0.4], [8.07, 0.75, 4.43], [3.44, 2.8, 8.57], [8.47, 6.46, 0.05], [1.15, 0.61, 1.19], [3.31, 0.7, 0.13]]}}, "density": {"method": "The volume that VASP's r²SCAN gave after the learned potential's quench.", "known_error": "Against 31 measured amorphous metals it was 3% high on average, and its root-mean-square error in a change was 9%.", "g_per_cm3": 8.17}}